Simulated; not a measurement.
{"formula": "ScSbO3", "space_group": "C2/c", "property": "Mössbauer parameters", "of": {"nucleus": "121Sb"}, "method": {"name": "r²SCAN", "program": "dft", "known_error": "In our tests its isomer shifts missed 16 measured ones by 0.5 mm/s on average, and its quadrupole couplings missed 83 measured ones of various elements, three of them Sb's, by 10% in the median."}, "notes": ["The parameters are for atoms at rest. Velocities are for the γ ray of 37.13 keV. The coupling is eQVzz, for the ground level's tabulated quadrupole moment Q of −543 mb (Stone, IAEA, INDC(NDS)-0833, 2021).", "The isomer shift is against InSb, from the density at the nucleus by a straight line that is fitted to the measured shifts of 16 sites. In our tests that line put InSb itself at +0.47 mm/s, and not at zero. How well it ranks similar crystals hasn't been tested.", "Spin–orbit coupling is left out, which can move the gradients at and beside Sb. In our tests it moved some heavy elements' by next to nothing, and Bi's in Bi₂Se₃ by over half.", "The remaining notes are on the crystal's structure and ground state.", "The gap in r²SCAN is typically 20 to 30% too narrow, by our tests."], "values": {"sites": {"Sb": {"isomer_shift_mm_per_s": -4.63, "quadrupole_coupling_mm_per_s": 16.25, "Vzz_1e21_V_per_m2": -37.1, "asymmetry": 0.36, "Vzz_axis": "at 54° to its shortest bond (to O)"}}}, "structure": {"cell": {"a": 9.857, "b": 5.871, "c": 10.071, "beta": 106.9}, "sites": [["Sc", "4c", 0.25, 0.25, 0], ["Sc", "4e", 0, 0.2416, 0.25], ["Sb", "8f", 0.1418, 0.3444, 0.645], ["O", "8f", 0.0872, 0.328, 0.0904], ["O", "8f", 0.1468, 0.4614, 0.8331], ["O", "8f", 0.1662, 0.0404, 0.3636]], "relaxed_in": "r²SCAN", "starting_structure": "a guess, made by putting other elements into another crystal's structure, and relaxing or resizing it with learned potentials"}, "ground_state": {"method": "r²SCAN", "program": "dft", "energy_above_hull_meV_per_atom": 74, "magnetic_order": "none"}, "notes_on_the_results": {"notes": ["By Löwdin's projections, Sb's valence shell holds 1.70 s and 1.88 p electrons, of which the p orbital along the axis of Vzz holds 0.83 electrons, and the two across it 0.53 each on average. These counts move charge from anions to cations, so they compare only between sites with like neighbours, and to about 0.03 electron. In our tests such counts followed large changes of a gradient, but not always those of about 10%. In a few test crystals an s electron was worth about −19 mm/s of shift, and a p electron +1."]}, "run_times": {"this_property": ["r²SCAN single point with electric field gradients (20 atoms, 192 k-points): 11 s on 16 vCPUs (AMD EPYC).", "r²SCAN single point (20 atoms, 192 k-points): 15 s on 16 vCPUs (AMD EPYC).", "Together these used 6.9 vCPU-minutes."]}}